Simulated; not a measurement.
{"property": "hyperfine couplings of a paramagnetic defect, as ESR and ENDOR would see them", "host": "silicon", "formula": "Si", "defect": "B on a site of Si next to an interstitial C", "symbol": "B_Si–C_i", "charge": 0, "spin_S": "1/2", "method": "Every coupling is calculated by DFT, and not measured, in the plane-wave PAW program VASP 6.6.1 (a patched build), with the tensors as in Szász, Hornos, Marsman and Gali (Phys. Rev. B 88, 075202). Each is under its method's name: the screened hybrid HSE06; DD-PBE0, an unscreened hybrid with a share of 1/ε∞ = 0.089 of exact exchange (with ε∞ from HSE06 in our DFT code); the meta-GGA r²SCAN; or the GGA PBEsol. With less exact exchange a trapped carrier tends to spread further. The cell has 216 sites, on r²SCAN's lattice from our DFT code, with the Γ point alone, a cutoff of 400 eV and the PAW files B, C and Si_GW. The starting structure and the spin came from an earlier search over sites, shapes and spins, in r²SCAN and HSE06 in our DFT code. HSE06 relaxed it at that spin, aiming at forces under 0.05 eV/Å. Each method was then made self-consistent at that one structure and spin, from HSE06's orbitals. To show the one k-point's error, which is probably smaller in the hybrids, PBEsol was also run on a 2×2×2 Monkhorst–Pack mesh. The contact term includes VASP's perturbative term for the core's polarisation at B and C, which VASP finds with a GGA's potential in every method. It leaves out the frozen core's polarisation at Si. The calculation is scalar-relativistic, with no spin–orbit coupling, and so has no g shift and no orbital term. It has no vibrations either. Nuclear spins, moments and abundances are from EasySpin's table, after Stone (IAEA INDC(NDS)-0658 and 0650).", "lab_check": "For nuclei other than transition-metal guests' own, the method passed its check against 73 measured couplings of 45 centres: HSE06's median error in a coupling's size was 7%, with 65 within 30%. DD-PBE0's was 7%, r²SCAN's 10% and PBEsol's 19%. HSE06's median error in 16 measured quadrupole couplings' sizes was 8%, and 58 of 71 centres had the point group of their source's model. Signs weren't checked, and many of the measured values were read from abstracts or from others' tables. Another 8 measured centres have no finished calculation.", "known_error": "In tests in HSE06 on a few centres, the largest coupling of the atom with the most spin changed by up to 7% in a cell twice as large (5 centres, in SiC, AlN, Si₃N₄ and HfO₂), by up to 3% with a higher cutoff and finer grids (9 centres), and by under 1% when relaxed further (10). In the first two of those tests, weaker couplings changed by up to 11% and 6%. All of those were at the Γ point. For five more centres in smaller cells of InGaZnO₄, In₂O₃ and ZnO, three of them at a mean-value point, the higher cutoff and finer grids changed none by over 4%. In narrower gaps the spin reaches further, and the errors are larger: for Se⁺ in Si, in PBEsol, 512 sites on a mesh changed the nearest Si's coupling by about 20%, and a weaker one by over a factor of two. Each PAW file was tested on a few small radicals or free ions, against all-electron X2C in PySCF in the same functional, with the coupling's operator by our own code. Each isotope below has VASP's error in a for the worst test with s-like spin, and for the worst with pure p or d spin, whose a comes from polarisation alone, where there was such a test. Those errors are percentages of the all-electron HSE06 value, and a positive one lies on the side away from zero. With p or d spin, much of r²SCAN's and PBEsol's difference from HSE06 in a is this error in the core's treatment, so b and the atoms' spins compare the functionals more fairly. The field gradients weren't tested in that way. Quadrupole couplings of B, Zn, Ga, Ge and In may be somewhat off. Searching 61 defects again, with three times the random moves, found a lower state at 7 of their 183 stable charges (4%).", "definitions": "Couplings are for H = S·A·I, with the state's whole spin S, and include the sign of the isotope's magnetic moment. The isotropic part a is the contact term. The axial part b is half of the dipolar principal value of largest size, so an axial tensor has a + 2b along its axis and a − b across it. At g = 2, 28.0 MHz splits a line by 1 mT. Vzz is the electric field gradient's principal value of largest size, and η is |Vxx − Vyy|/|Vzz|. In the methods other than HSE06, b and Vzz are from the principal values whose axes lie nearest to HSE06's. An atom's spin is the net spin, in electrons, of all the space that is nearer to it than to any other atom, so a vacancy's is shared among its neighbours. The parts by angular momentum are those within its PAW sphere, which misses much of a diffuse orbital and can take in some of a neighbour's. Places are in Å from the defect's middle. They and the axes are in the Cartesian frame of the primitive cell below. A small v is a vacancy.", "structure_in_HSE06": {"in_words": "One B lies 0.63 Å from a 4-fold site of Si, with 1 C at 1.47 Å and 2 Si at 2.04 Å. One C lies 0.84 Å from a 4-fold site of Si, with 1 B at 1.47 Å and 2 Si at 1.87 Å. Those two atoms are 1.47 Å apart.", "atoms_as_element_x_y_z_spin": ["B -0.74 0.00 0.00 0.00", "C 0.74 0.00 0.00 0.56", "Si 1.42 1.23 1.23 0.01", "Si 1.41 -1.23 -1.23 0.01", "Si -1.59 -1.31 1.31 0.06", "Si -1.59 1.31 -1.31 0.06"]}, "spin_on_all_atoms_by_element": {"HSE06": {"B": 0.0, "C": 0.56, "Si": 0.44}, "DD-PBE0": {"B": 0.01, "C": 0.5, "Si": 0.49}, "r²SCAN": {"B": 0.0, "C": 0.55, "Si": 0.46}, "PBEsol": {"B": 0.02, "C": 0.41, "Si": 0.57}, "PBEsol on the mesh": {"B": 0.02, "C": 0.44, "Si": 0.54}}, "isotopes": {"¹³C": {"I": "1/2", "γ/2π_MHz/T": 10.708, "natural_abundance_percent": 1.07, "tests_on_radicals": {"with s-like spin": {"all_electron_a_in_HSE06_MHz": 288, "VASP's_error_percent": {"HSE06": 1, "r²SCAN": 9, "PBEsol": 5}}, "with pure p spin": {"all_electron_a_in_HSE06_MHz": 83.2, "VASP's_error_percent": {"HSE06": 5, "r²SCAN": 40, "PBEsol": 19}}, "VASP's_error_in_b_in_HSE06_percent": 3}}, "¹¹B": {"I": "3/2", "γ/2π_MHz/T": 13.663, "Q_barn": 0.04059, "natural_abundance_percent": 80.1, "tests_on_radicals": {"with s-like spin": {"all_electron_a_in_HSE06_MHz": 375, "VASP's_error_percent": {"HSE06": 1, "r²SCAN": 2, "PBEsol": 4}}, "with pure p spin": {"all_electron_a_in_HSE06_MHz": -22.0, "VASP's_error_percent": {"HSE06": 99, "r²SCAN": -81, "PBEsol": 5}}, "VASP's_error_in_b_in_HSE06_percent": 2}}, "²⁹Si": {"I": "1/2", "γ/2π_MHz/T": -8.465, "natural_abundance_percent": 4.6832, "tests_on_radicals": {"with s-like spin": {"all_electron_a_in_HSE06_MHz": -416, "VASP's_error_percent": {"HSE06": 1, "r²SCAN": -5, "PBEsol": 2}}, "with pure p spin": {"all_electron_a_in_HSE06_MHz": -145, "VASP's_error_percent": {"HSE06": 3, "r²SCAN": -15, "PBEsol": 8}}, "VASP's_error_in_b_in_HSE06_percent": -1}}}, "about_the_shells": "No symmetry was imposed on the runs. The approximate point group has those of the crystal's operations that keep the nearby atoms within 0.07 Å (0.2 Å in a flexible network, if its bonds match), and the main spins and their couplings within 15%, in HSE06 or on a mesh if one was run. Spins and tensors are averaged over it, since the supercell and its k-point often have less symmetry than the defect. Where they split like nuclei by more than that, the group found is too low. A shell is the nuclei of one element that lie about as far from the defect's middle and whose principal values match within about 5% of the largest, by symmetry or by chance. Its values are their mean, and its place, neighbours and axis are those of one of them. Only the defect's own atoms, those with the most spin and the most strongly coupled are given, and none that lies nearly as close to the defect's image in the next cell. The values are for one frozen structure, whose spin can be gathered on fewer atoms than ESR finds. A real centre that hops or tunnels between like distortions shows their average, and one on another of the host's sites may differ.", "approximate_point_group": "C2v", "shells": [{"nucleus": "¹³C", "count": 1, "role": "the defect's own and the one with the most spin in HSE06", "place_Å": "0.74 0.00 0.00", "neighbours": "1 B at 1.47 Å and 2 Si at 1.87 Å", "spin_on_each_atom": {"HSE06": 0.56, "DD-PBE0": 0.498, "r²SCAN": 0.548, "PBEsol": 0.409, "PBEsol on the mesh": 0.438}, "spin_in_its_sphere_in_HSE06": {"s": 0.018, "p": 0.282}, "isotropic_a_MHz": {"HSE06": 58.6, "DD-PBE0": 44.8, "r²SCAN": 105, "PBEsol": 35.3, "PBEsol on the mesh": 37.4}, "core's_part_of_a_in_HSE06_MHz": -59.5, "axial_b_MHz": {"HSE06": 50.2, "DD-PBE0": 45.3, "r²SCAN": 51.0, "PBEsol": 36.4, "PBEsol on the mesh": 39.2}, "principal_values_in_HSE06_MHz": [159, 8.97, 7.93], "axis_of_b_in_HSE06": "0.00 0.71 -0.71"}, {"nucleus": "¹¹B", "count": 1, "role": "the defect's own", "place_Å": "-0.74 0.00 0.00", "from_the_nearest_atom_with_the_most_spin_Å": 1.47, "neighbours": "1 C at 1.47 Å and 2 Si at 2.04 Å", "spin_on_each_atom": {"HSE06": 0.003, "DD-PBE0": 0.01, "r²SCAN": -0.003, "PBEsol": 0.016, "PBEsol on the mesh": 0.019}, "spin_in_its_sphere_in_HSE06": {"s": -0.006, "p": -0.013}, "isotropic_a_MHz": {"HSE06": -30.0, "DD-PBE0": -23.6, "r²SCAN": -27.2, "PBEsol": -16.4, "PBEsol on the mesh": -17.1}, "core's_part_of_a_in_HSE06_MHz": 1.77, "axial_b_MHz": {"HSE06": -1.75, "DD-PBE0": -1.78, "r²SCAN": -1.54, "PBEsol": -1.68, "PBEsol on the mesh": -1.9}, "principal_values_in_HSE06_MHz": [-33.4, -29.7, -26.7], "quadrupole_coupling_eQVzz/h_MHz": {"HSE06": 4.87, "DD-PBE0": 4.69, "r²SCAN": 4.79, "PBEsol": 4.42, "PBEsol on the mesh": 4.4}, "η_in_HSE06": 0.4}, {"nucleus": "²⁹Si", "count": 2, "place_Å": "-1.59 -1.31 1.31", "from_the_nearest_atom_with_the_most_spin_Å": 2.97, "neighbours": "1 B at 2.04 Å and 3 Si at 2.34 to 2.39 Å", "spin_on_each_atom": {"HSE06": 0.06, "DD-PBE0": 0.059, "r²SCAN": 0.06, "PBEsol": 0.054, "PBEsol on the mesh": 0.058}, "spin_in_its_sphere_in_HSE06": {"s": 0.014, "p": 0.025}, "isotropic_a_MHz": {"HSE06": -124, "DD-PBE0": -121, "r²SCAN": -128, "PBEsol": -116, "PBEsol on the mesh": -114}, "axial_b_MHz": {"HSE06": -8.08, "DD-PBE0": -7.61, "r²SCAN": -7.44, "PBEsol": -6.51, "PBEsol on the mesh": -7.44}, "principal_values_in_HSE06_MHz": [-140, -116, -115], "axis_of_b_in_HSE06": "0.60 0.56 -0.56"}, {"nucleus": "²⁹Si", "count": 4, "place_Å": "2.68 -2.74 0.03", "from_the_nearest_atom_with_the_most_spin_Å": 3.37, "neighbours": "4 Si at 2.34 to 2.36 Å", "spin_on_each_atom": {"HSE06": 0.026, "DD-PBE0": 0.026, "r²SCAN": 0.027, "PBEsol": 0.027, "PBEsol on the mesh": 0.026}, "spin_in_its_sphere_in_HSE06": {"s": 0.003, "p": 0.008, "d": 0.001}, "isotropic_a_MHz": {"HSE06": -30.5, "DD-PBE0": -29.0, "r²SCAN": -31.4, "PBEsol": -26.6, "PBEsol on the mesh": -25.1}, "axial_b_MHz": {"HSE06": -3.0, "DD-PBE0": -2.94, "r²SCAN": -3.05, "PBEsol": -2.82, "PBEsol on the mesh": -2.73}, "principal_values_in_HSE06_MHz": [-36.5, -27.9, -27.1], "axis_of_b_in_HSE06": "0.58 -0.49 0.65"}, {"nucleus": "²⁹Si", "count": 2, "place_Å": "1.41 -1.23 -1.23", "from_the_nearest_atom_with_the_most_spin_Å": 1.87, "neighbours": "1 C at 1.87 Å and 3 Si at 2.34 to 2.44 Å", "spin_on_each_atom": {"HSE06": 0.01, "DD-PBE0": 0.013, "r²SCAN": 0.005, "PBEsol": 0.017, "PBEsol on the mesh": 0.018}, "spin_in_its_sphere_in_HSE06": {"s": -0.003, "p": -0.011, "d": 0.011}, "isotropic_a_MHz": {"HSE06": 28.8, "DD-PBE0": 22.8, "r²SCAN": 29.0, "PBEsol": 16.2, "PBEsol on the mesh": 16.7}, "axial_b_MHz": {"HSE06": 0.66, "DD-PBE0": 0.45, "r²SCAN": 0.63, "PBEsol": 0.09, "PBEsol on the mesh": 0.06}, "principal_values_in_HSE06_MHz": [30.1, 28.7, 27.6]}, {"nucleus": "²⁹Si", "count": 4, "place_Å": "4.01 4.10 1.36", "from_the_nearest_atom_with_the_most_spin_Å": 5.41, "neighbours": "4 Si at 2.35 to 2.36 Å", "spin_on_each_atom": {"HSE06": 0.009, "DD-PBE0": 0.01, "r²SCAN": 0.01, "PBEsol": 0.011, "PBEsol on the mesh": 0.011}, "spin_in_its_sphere_in_HSE06": {"s": 0.001, "p": 0.003}, "isotropic_a_MHz": {"HSE06": -10.8, "DD-PBE0": -12.1, "r²SCAN": -12.2, "PBEsol": -14.0, "PBEsol on the mesh": -11.4}, "axial_b_MHz": {"HSE06": -1.01, "DD-PBE0": -1.01, "r²SCAN": -1.03, "PBEsol": -0.94, "PBEsol on the mesh": -1.13}, "principal_values_in_HSE06_MHz": [-12.9, -9.95, -9.71], "axis_of_b_in_HSE06": "0.53 0.63 0.58"}, {"nucleus": "²⁹Si", "count": 4, "caution": "Some of these results are doubtful; see the notes after them.", "place_Å": "-4.22 4.10 -1.37", "from_the_nearest_atom_with_the_most_spin_Å": 6.57, "neighbours": "4 Si at 2.34 to 2.36 Å", "spin_on_each_atom": {"HSE06": 0.005, "DD-PBE0": 0.005, "r²SCAN": 0.005, "PBEsol": 0.006, "PBEsol on the mesh": 0.006}, "spin_in_its_sphere_in_HSE06": {"s": 0.001, "p": 0.001}, "isotropic_a_MHz": {"HSE06": -5.45, "DD-PBE0": -5.75, "r²SCAN": -5.9, "PBEsol": -5.94, "PBEsol on the mesh": -3.44}, "axial_b_MHz": {"HSE06": -0.42, "DD-PBE0": -0.41, "r²SCAN": -0.42, "PBEsol": -0.35, "PBEsol on the mesh": -0.47}, "principal_values_in_HSE06_MHz": [-6.28, -5.18, -4.88], "axis_of_b_in_HSE06": "0.47 -0.39 0.79", "notes_on_the_results": {"caution": ["Between the one k-point and the mesh, PBEsol differs by over a third in this shell's largest hyperfine coupling, so every method is rough there."]}}, {"nucleus": "²⁹Si", "count": 4, "place_Å": "-2.89 -2.74 -0.01", "from_the_nearest_atom_with_the_most_spin_Å": 4.55, "neighbours": "4 Si at 2.34 to 2.36 Å", "spin_on_each_atom": {"HSE06": 0.012, "DD-PBE0": 0.013, "r²SCAN": 0.011, "PBEsol": 0.014, "PBEsol on the mesh": 0.014}, "spin_in_its_sphere_in_HSE06": {"p": 0.003, "d": 0.001}, "isotropic_a_MHz": {"HSE06": -3.53, "DD-PBE0": -2.99, "r²SCAN": -2.88, "PBEsol": -2.28, "PBEsol on the mesh": -2.86}, "axial_b_MHz": {"HSE06": -1.1, "DD-PBE0": -1.16, "r²SCAN": -1.05, "PBEsol": -1.16, "PBEsol on the mesh": -1.25}, "principal_values_in_HSE06_MHz": [-5.73, -2.57, -2.29], "axis_of_b_in_HSE06": "0.39 0.68 0.63"}], "agreement_between_methods": {"about": "Each is against HSE06. The overlap is 1 − Σ|s − s′|/Σ(|s| + |s′|) over all atoms, and is 1 where their spins are the same. The counts and the mean are over the shells above that have a principal value of 5 MHz or more in HSE06, and the mean is of the changes' sizes, in the principal value whose axis lies nearest to that of HSE06's largest.", "DD-PBE0": {"overlap_of_the_atoms'_spins": 0.94, "shells_with_the_same_sign_of_a": "8 of 8", "same_strongest_shell": false, "mean_change_in_the_largest_principal_value_percent": 11}, "r²SCAN": {"overlap_of_the_atoms'_spins": 0.97, "shells_with_the_same_sign_of_a": "8 of 8", "same_strongest_shell": true, "mean_change_in_the_largest_principal_value_percent": 9}, "PBEsol": {"overlap_of_the_atoms'_spins": 0.84, "shells_with_the_same_sign_of_a": "8 of 8", "same_strongest_shell": false, "mean_change_in_the_largest_principal_value_percent": 23}}, "host_crystal": {"space_group": "Fd-3m", "primitive_cell_Å": ["0.0000 2.7221 -2.7221", "-2.7221 -2.7221 0.0000", "0.0000 2.7221 2.7221"], "supercell_matrix": [[-3, -6, -3], [-3, 0, 3], [-3, 0, -3]], "nearest_image_Å": 16.3}, "run_times": ["a rough start in PBEsol or PBEsol+U, an HSE06 relaxation, and the couplings in HSE06 and then in the three other methods, and in PBEsol on a mesh, in VASP (217 atoms): 7,036 s on 32 vCPUs (AMD EPYC)."]}